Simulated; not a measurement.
{"formula": "BaCe2O4", "space_group": "Pnma", "property": "surface energy and band edges", "of": {"face": "(1 0 0)", "termination": "half a plane of Ba, with O at 0.40 Å beneath it as cut"}, "method": {"name": "r²SCAN+U (U = 1 eV on Ce) on a slab", "program": "dft"}, "notes": ["The cut leaves half of one plane on each side, and a face that ends in a whole plane can have very different values.", "The cut breaks 17.5 Ba–O (2.79 to 3.05 Å) and 4.4 Ce–O (2.39 Å) bonds per nm², for the two new faces together.", "In the slab, the orbitals that have a U started from the crystal's own filling. The free atoms were slightly shaken. The outer ions' other fillings weren't searched, and one may lie lower.", "The slab is bare and stoichiometric. A learned potential (PET-OMat) chose its cut and starting positions, from which r²SCAN+U relaxed it.", "The remaining notes are on the crystal's structure and ground state.", "In our tests on UO₂, CeO₂ and CeF₃, the gap in r²SCAN+U was about 1 to 3 eV too narrow (against the measured gaps in Chen and Kaltsoyannis, J. Phys. Chem. C 126, 11426, 2022; Lukens et al., Chemical Science, 2023; and Itoh et al., Journal of Luminescence, 2009).", "r²SCAN+U can choose the wrong magnetic order, or give one to a crystal that really has none."], "caution": "Some of these results are doubtful; see the notes after them.", "values": {"surface_energy_J_per_m2": null, "ionisation_energy_eV": null, "electron_affinity_eV": null}, "structure": {"cell": {"a": 10.675, "b": 3.645, "c": 12.57}, "sites": [["Ba", "4c", 0.249, 0.25, 0.1472], ["Ce", "4c", 0.0766, 0.25, 0.8878], ["Ce", "4c", 0.0795, 0.25, 0.3874], ["O", "4c", 0.0706, 0.25, 0.5765], ["O", "4c", 0.2878, 0.25, 0.8256], ["O", "4c", 0.3768, 0.25, 0.5181], ["O", "4c", 0.4857, 0.25, 0.2834]], "relaxed_in": "r²SCAN+U (U = 1 eV on Ce)", "starting_structure": "a calculated one from the Materials Project", "slab": {"atoms": 56, "thickness_A": 10.7, "surface_cell": {"a": 7.29, "b": 12.57, "gamma": 90.0}}}, "ground_state": {"method": "r²SCAN+U", "program": "dft", "energy_above_hull_meV_per_atom": 0, "magnetic_order": "ferromagnetic", "kind_of_order_is_decided_in_this_method": false}, "notes_on_the_results": {"notes": ["The slab, or the cell that it's set against, may not have kept the crystal's state of spins and orbitals, since the slab has under a quarter of that cell's gap. So its figures are unreliable, and none is given as a value.", "The remaining notes are on the crystal's structure and ground state.", "Learned potentials relaxed some other structures of this formula and put them higher, and DFT didn't calculate them, so one may still be lower.", "The magnetic order is undecided, since the lowest states are too close to rank with confidence.", "The gap depends on the order: in r²SCAN+U and on the same k-points, another state, with opposed spins and no net moment, has a gap that is 0.12 eV wider."], "on_the_method": {"known_error": "None applies, since it gives no value."}}, "run_times": {"this_property": ["The learned potential PET-OMat, first guess at the structure, which DFT may not use (28 atoms): 7 s on 4 vCPUs (Intel Xeon).", "The learned potential PET-OMat, screening and relaxations of candidate slabs, 4 runs: from 60 s (at most 96 atoms, 1 face) to 6.3 min (at most 200 atoms, 4 faces) on 16 vCPUs, summing to 11 min.", "r²SCAN+U relaxation in a fixed cell, with its SCF unconverged, 4 runs (spin-polarised, cell with vacuum): from 8.6 min (28 atoms, 21 k-points) to 2.6 h (56 atoms, 15 k-points) on 16 vCPUs (AMD EPYC), summing to 5.1 h.", "r²SCAN+U relaxation in a fixed cell, 3 runs (spin-polarised, cell with vacuum): from 93 min (28 atoms, 21 k-points, 11 steps) to 4.2 h (56 atoms, 15 k-points, 3 steps) on 32 vCPUs (AMD EPYC), summing to 8.6 h.", "r²SCAN+U relaxation in a fixed cell, 6 runs (spin-polarised): from 13 min (28 atoms, 72 k-points, 4 steps) to 2.0 h (56 atoms, 48 k-points, 4 steps) on 16 vCPUs (AMD EPYC), summing to 4.9 h.", "r²SCAN+U single point, 7 runs (spin-polarised): from 85 s (28 atoms, 72 k-points) to 50 min (28 atoms, 75 k-points, cell with vacuum) on 16 vCPUs (AMD EPYC), summing to 2.0 h.", "r²SCAN+U single point, 4 runs (spin-polarised): from 5.1 min (28 atoms, 540 k-points) to 86 min (84 atoms, 16 k-points, cell with vacuum) on 32 vCPUs, summing to 3.1 h.", "r²SCAN+U single point, with its SCF unconverged, 6 runs (spin-polarised, cell with vacuum): from 51 min (84 atoms, 16 k-points) to 3.5 h (84 atoms, 60 k-points) on 32 vCPUs, summing to 12 h.", "r²SCAN+U single point, out of memory, 4 runs (spin-polarised, cell with vacuum): from 2 s to 3 s (both of those: 84 atoms, 16 k-points) on 32 vCPUs, summing to 10 s.", "r²SCAN+U relaxation in a fixed cell, unfinished (56 atoms, 14 k-points, spin-polarised, cell with vacuum): 5.0 h on 32 vCPUs (AMD EPYC).", "r²SCAN+U single point with band energies (28 atoms, 48 k-points, bands at 1 k-point, spin-polarised): 2.0 min on 16 vCPUs (AMD EPYC).", "r²SCAN+U single point with band energies (28 atoms, 24 k-points, bands at 1 k-point, spin-polarised): 3.1 min on 4 vCPUs (AMD EPYC).", "HSE06 single point with band energies (28 atoms, 24 k-points, bands at 1 k-point, spin-polarised): 11 min on 32 vCPUs (AMD EPYC).", "Together these used 1133 vCPU-hours.", "These runs were for 6 cuts of its faces together."]}}